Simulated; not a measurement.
{"property": "how strain changes a hop's barrier", "host": "β-Si3N4", "formula": "Si3N4", "defect": "an interstitial C", "symbol": "C_i", "method": "Plane-wave PAW DFT, in a supercell of 168 sites with one k-point away from Γ, Gaussian smearing of 0.01 eV and no symmetry, at 0 K and without vibrations, dispersion or spin–orbit coupling. The starts are the lowest form and the highest saddle of the lowest path for long-range travel that a search with elastic bands had found in r²SCAN, without strain and with an older build. r²SCAN relaxed the atoms to 0.005 eV/Å without strain, and to 0.01 at each strain of the series. The saddle, to twice those forces, came from a minimum-mode search that tested its curvature and order once but not its ends, and was mostly followed by relaxations across that mode and our own Newton steps along it. HSE06 and PBEsol each moved the atoms again, without strain. Each method has its own lattice and elastic constants, and its cutoff's middle is 570 eV in r²SCAN, 510 eV in HSE06 and 510 eV in PBEsol. Each relaxed cell was searched for lower electronic states. A strained one starts from the unstrained structure and magnetic order, so another form may come lower under strain. Dipoles come from the stress less the perfect supercell's, averaged over the defect's own symmetry. Charged formation energies have Kumagai and Oba's correction, with r²SCAN's static permittivity and its slope in the strain. Their dipoles take the band edge's own slope, in place of the program's estimated offset. A barrier is a plain difference of energies.", "known_error": "This kind missed its check against measurements. The main methods missed five measured migration volumes, all small, by 93% of their mean size on average. Only one was in a host with a gap, germanium, where r²SCAN has the right sign but over twice the size. No saddle's anisotropy was checked. A migration volume can depend on the supercell's size, mostly in oxides and Ge. In r²SCAN a larger supercell changed 13 of 77 migration volumes by over 10% and 0.5 Å³, with a median of 19% among those. Ten of them were among the 32 in oxides, and two among the five in Ge.", "definitions": "Strain and stress are positive in tension. The conventional cell's a lies along x and its b in the plane of x and y, and tensors are listed as xx, yy, zz, yz, xz and xy. The elastic dipole is minus the formation energy's slope in the strain, with the atoms' chemical potentials fixed. The relaxation volume is that energy's slope in the pressure, where 1 Å³ is 6.24 meV/GPa. It's the crystal's change of volume at a fixed number of sites. An atom's listed neighbours are only its nearest, and may leave out bonds that are over about a tenth longer. A charged defect's values depend on where its electrons go, and have the Fermi level tied to the valence band's top unless they name the conduction band. Where a strain splits either edge, dipoles and slopes take its mean. The barrier is the saddle's energy over the lowest form's, which needn't lie beside it, and leaves out the defect's formation. The migration dipole is the saddle's less the mean over the lowest form's orientations, and a positive migration volume means that pressure raises the barrier. Under biaxial strain the crystal is a film on the named plane with a free face, and under uniaxial stress a bar along the named direction with free sides, both by linear elasticity. Slopes are for the printed orientation under each equivalent plane or direction. The series takes at each sign the one that lowers the energy most, as if the defect could turn, and does so for the form and the saddle separately, so it gives the easiest copy of this hop, which needn't be enough for long-range travel. The barrier's slopes hold only while a strain splits the lowest form's orientations by less than kT.", "notes": ["In its lowest form the added C has taken a site of N, and the atom between the sites is the N that it ousted.", "This charge needn't be the stable one at a given Fermi level.", "Without strain, one such path runs only along one line, or any equivalent one, and the search found none as low that spreads further."], "host_crystal": {"space_group": "P6_3/m", "a_b_c_Å": {"r²SCAN": [7.605, 7.605, 2.906], "HSE06": [7.598, 7.598, 2.903], "PBEsol": [7.624, 7.624, 2.91]}, "volume_per_atom_Å3": {"r²SCAN": 10.4, "HSE06": 10.36, "PBEsol": 10.46}, "bulk_modulus_GPa": {"r²SCAN": 254, "HSE06": 257, "PBEsol": 241}, "elastic_constants_in_r²SCAN_GPa": {"C11": 436, "C12": 197, "C13": 113, "C33": 569, "C44": 109, "C66": 120}, "band_gap_eV": {"r²SCAN": 4.99, "HSE06": 5.78, "PBEsol": 4.18}, "gap_under_pressure_meV_per_GPa": {"r²SCAN": 14.4, "HSE06": 13.8, "PBEsol": 13.3}}, "lowest_form": {"charge": -2, "net_spin_μB": 0, "structure_in_r²SCAN": {"point_group_within_0.1_Å": "m", "in_words": "One C has 1 N at 1.49 Å and 3 Si at 1.82 to 1.87 Å, and lies 0.34 Å from a site of N, which in the perfect crystal has 3 neighbours at a mean 1.74 Å. One N lies between the sites, with 1 C at 1.49 Å and 3 Si at 1.79 to 1.94 Å. The host's other largest moves are N by 0.51 Å and N by 0.51 Å.", "nearest_atoms_Å": ["N 0.43 0.60 0.00", "C -0.43 -0.60 0.00", "Si -0.34 2.22 0.00", "Si 0.23 -1.36 1.52", "Si 0.23 -1.36 -1.52", "Si -2.22 -0.07 0.00", "Si 1.77 1.04 -1.34", "Si 1.77 1.04 1.34", "N 0.53 2.26 1.60", "N 0.53 2.26 -1.62"]}, "Bader_charges_and_volumes_in_r²SCAN": "C -1.93 e and 14.3 Å³; N -1.86 e and 9.9 Å³; the perfect host's N -2.41 e and 15.9 Å³; the perfect host's Si +3.22 e and 3.1 Å³", "elastic_dipole_eV": {"r²SCAN": [2.6, 19.1, 23.2, 0.0, 0.0, -12.9], "HSE06": [2.2, 18.9, 23.2, 0.0, 0.0, -12.7], "PBEsol": [1.7, 18.1, 21.2, 0.0, 0.0, -12.2]}, "relaxation_volume_Å3": {"r²SCAN": 9.3, "HSE06": 9.0, "PBEsol": 8.9}, "relaxation_volume_with_the_Fermi_level_at_the_conduction_band_Å3": {"r²SCAN": 4.7, "HSE06": 4.6, "PBEsol": 4.6}}, "saddle": {"charge": -2, "net_spin_μB": 0, "structure_in_r²SCAN": {"point_group_within_0.1_Å": "-1", "in_words": "One C lies between the sites, with 2 Si at 1.82 Å, 2 N at 2.00 to 2.01 Å and 2 Si at 2.17 Å. The host's other largest moves are N by 0.41 Å and N by 0.41 Å.", "nearest_atoms_Å": ["C 0.00 0.00 0.00", "Si -0.33 1.65 -0.71", "Si 0.33 -1.64 0.71", "N 0.66 1.68 0.87", "N -0.66 -1.68 -0.87", "Si -1.99 -0.54 -0.68", "Si 1.99 0.54 0.68"]}, "Bader_charges_and_volumes_in_r²SCAN": "C -1.87 e and 11.9 Å³", "elastic_dipole_eV": {"r²SCAN": [4.2, 11.2, 21.2, 0.0, 3.4, -13.2], "HSE06": [4.1, 10.8, 20.9, 0.1, 3.5, -12.8], "PBEsol": [3.6, 10.8, 19.4, -0.5, 3.1, -12.4]}, "relaxation_volume_Å3": {"r²SCAN": 7.5, "HSE06": 7.2, "PBEsol": 7.3}, "relaxation_volume_with_the_Fermi_level_at_the_conduction_band_Å3": {"r²SCAN": 2.9, "HSE06": 2.8, "PBEsol": 3.0}}, "hop": {"largest_moves_between_its_ends": "C by (1.1, 0.9, 0.7) Å", "barrier_eV": {"r²SCAN": 1.65, "HSE06": 1.84, "PBEsol": 1.69}, "migration_dipole_eV": {"r²SCAN": [-6.7, 0.2, -2.0, 0.0, 3.4, -13.2], "HSE06": [-6.4, 0.2, -2.3, 0.1, 3.5, -12.8], "PBEsol": [-6.4, 0.9, -1.9, -0.5, 3.1, -12.4]}, "migration_volume_Å3": {"r²SCAN": -1.8, "HSE06": -1.8, "PBEsol": -1.6}, "slopes_of_the_barrier": {"meV_per_%_of_biaxial_strain": {"(0 0 1)": {"r²SCAN": 57, "HSE06": 53, "PBEsol": 47}}, "meV_per_%_of_strain_under_uniaxial_stress": {"[1 0 0]": {"r²SCAN": 66, "HSE06": 63, "PBEsol": 65}, "[1 1 0]": {"r²SCAN": 154, "HSE06": 150, "PBEsol": 141}, "[0 1 0]": {"r²SCAN": -171, "HSE06": -167, "PBEsol": -166}}}, "classical_rates_with_an_assumed_prefactor_of_1e13_per_s": {"at_400_°C": {"log10_of_hops_per_s": {"r²SCAN": 0.6, "HSE06": -0.8, "PBEsol": 0.4}, "factor_at_1_GPa_of_pressure": {"r²SCAN": 1.2, "HSE06": 1.2, "PBEsol": 1.2}, "range_of_the_methods_in_decades": 1.4}, "at_1000_°C": {"log10_of_hops_per_s": {"r²SCAN": 6.5, "HSE06": 5.7, "PBEsol": 6.3}, "factor_at_1_GPa_of_pressure": {"r²SCAN": 1.1, "HSE06": 1.1, "PBEsol": 1.1}, "range_of_the_methods_in_decades": 0.7}}}, "agreement_of_the_methods": "Each of the defect's volumes and slopes has 3 methods. Of the 9 that aren't close to zero, they agree on every sign, and their range is a median 5% of the largest size.", "series_in_r²SCAN": {"hydrostatic_pressure": {"volume_change_%": [-1.5, 0.0, 1.5], "pressure_GPa": [3.93, 0.0, -3.69], "lowest_form": {"mean_distance_from_C_to_its_1_nearest_N_Å": [1.483, 1.486, 1.49]}, "saddle": {"mean_distance_from_C_to_its_2_nearest_Si_Å": [1.817, 1.822, 1.827]}, "barrier_eV": [1.609, 1.65, 1.694]}, "biaxial_strain_on_(0 0 1)": {"strain_%": [-2.0, -1.0, 0.0, 1.0, 2.0], "stress_GPa": [-12.22, -6.0, 0.0, 5.76, 11.26], "volume_change_per_unit_strain": 1.6, "lowest_form": {"mean_distance_from_C_to_its_1_nearest_N_Å": [1.477, 1.482, 1.486, 1.491, 1.495]}, "saddle": {"mean_distance_from_C_to_its_2_nearest_Si_Å": [1.806, 1.814, 1.822, 1.828, 1.834]}, "barrier_eV": [1.532, 1.592, 1.65, 1.705, 1.753]}, "uniaxial_stress_along_[1 0 0]_unless_another_is_named": {"strain_%": [-1.0, 0.0, 1.0], "stress_GPa": [-3.38, 0.0, 3.43], "volume_change_per_unit_strain": 0.46, "lowest_form": {"direction": ["[1 0 0]", null, "[0 1 0]"], "mean_distance_from_C_to_its_1_nearest_N_Å": [1.483, 1.486, 1.488]}, "saddle": {"direction": ["[1 1 0]", null, "[0 1 0]"], "mean_distance_from_C_to_its_2_nearest_Si_Å": [1.822, 1.822, 1.844]}, "barrier_eV": [1.613, 1.65, 1.691]}}, "run_times": ["r²SCAN relaxation and search for lower states of the perfect supercell, in the DFT code (168 atoms): 95 s on 8 vCPUs (AMD EPYC).", "r²SCAN relaxation and search for lower states, in the DFT code (169 atoms): 106 s on 8 vCPUs (AMD EPYC).", "r²SCAN relaxations and searches for lower states under strain of the perfect supercell, in the DFT code, 5 runs (168 atoms): 158 to 314 s each on 8 vCPUs (AMD EPYC).", "r²SCAN relaxations and searches for lower states under strain, in the DFT code (169 atoms): 580 s on 8 vCPUs (AMD EPYC).", "r²SCAN saddle search and search for lower states, in the DFT code (169 atoms): 414 s on 8 vCPUs (AMD EPYC).", "r²SCAN saddle searches and searches for lower states under strain, in the DFT code (169 atoms): 647 s on 8 vCPUs (AMD EPYC).", "HSE06 relaxation and search for lower states of the perfect supercell, in the DFT code (168 atoms): 25 s on one H200.", "HSE06 relaxation and search for lower states, in the DFT code (169 atoms): 20 s on one H200.", "HSE06 saddle search and search for lower states, in the DFT code (169 atoms): 25 s on one H200.", "PBEsol relaxation and search for lower states of the perfect supercell, in the DFT code (168 atoms): 61 s on 8 vCPUs (AMD EPYC).", "PBEsol relaxation and search for lower states, in the DFT code (169 atoms): 54 s on 8 vCPUs (AMD EPYC).", "PBEsol saddle search and search for lower states, in the DFT code (169 atoms): 72 s on 8 vCPUs (AMD EPYC)."]}